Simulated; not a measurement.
{"formula": "SrNi4O8", "space_group": "R-3m", "property": "vacancy", "of": {"defect": "Ni vacancy", "site": ["Ni", "9d", 0.5, 0, 0.5], "charge": 0}, "method": {"name": "r²SCAN+U (U = 2.4 eV on Ni) supercell, relaxed in a fixed cell", "program": "dft"}, "notes": ["Those differ slightly, which adds to the error of any difference between the runs, and can by itself fail a check.", "It is in an antiferromagnetic supercell of 78 atoms that repeats every 10.5 Å.", "With a U, the energy of elemental Ni has a shift that is fitted to measured formation enthalpies.", "In the compound the chemical potential of Ni is at most its element's, and wherever it is lower, the vacancy costs less by as much.", "Only the neutral defect was calculated, though in a crystal with a gap a charged one may cost less.", "An element's sites are numbered in the order in which the structure lists them.", "The remaining notes are on the crystal's structure and ground state.", "In our tests on oxides of divalent Mn or Ni, the gap in r²SCAN with a U was mostly too narrow, by up to 1.8 eV.", "r²SCAN+U can choose the wrong magnetic order, or give one to a crystal that really has none."], "caution": "The crystal's structure or ground state is in some doubt; see the notes after the results.", "values": {"formation_energy_with_its_atom_put_in_its_element_eV": 4.99, "element_as": "Ni's fitted energy", "change_of_net_moment_muB": 0.0}, "structure": {"cell": {"a": 5.667, "c": 17.92}, "sites": [["Sr", "3a", 0, 0, 0], ["Ni", "3b", 0, 0, 0.5], ["Ni", "9d", 0.5, 0, 0.5], ["O", "6c", 0, 0, 0.2198], ["O", "18h", 0.1562, 0.8438, 0.1114]], "relaxed_in": "r²SCAN+U (U = 2.4 eV on Ni)", "starting_structure": "a calculated one from the Materials Project"}, "ground_state": {"method": "r²SCAN+U", "program": "dft", "energy_above_hull_meV_per_atom": 38, "magnetic_order": "antiferromagnetic"}, "notes_on_the_results": {"notes": ["Of the sites that DFT relaxed, the cheapest is Ni2.", "Relaxing moves the nearest atoms: 6 O by 0.19 Å outwards on average.", "The crystal's gap in r²SCAN+U is 0.52 eV, and the vacancy leaves no level deep in it, and no free electrons or holes.", "If Ni's charge in the crystal is +4, as was assumed, its vacancy leaves four holes. A U can hold them on single atoms, so relaxations were started with them on chosen atoms, and with none chosen. In the lowest, they go mainly to 2 Ni at 2.8 Å from the empty site. The moment within those atoms' spheres is 0.0 μB, against 1.7 in the crystal. Of the three starts, one ended in that state. The start on 1 Ni at 2.8 Å, 2 Ni at 4.9 Å and 1 Ni at 6.2 Å ended with them partly on 2 Ni at 2.8 Å and 2 Ni at 4.9 Å, 0.03 eV higher. The start with none chosen ended with them partly on 2 Ni at 2.8 Å and 2 Ni at 4.9 Å, 0.03 eV higher. No start put a lone hole on a single anion. Other placements may be lower.", "A learned potential (PET-OMat) gave DFT its first guesses. It also pushed the atoms around this vacancy to look for other minima, and the lowest that it reached in that way led DFT to the same energy as another starting structure. Two further starting structures for DFT, on one of the sites, had a new bond between two of the vacancy's anions. Those gave no clearly lower form. Also relaxed: another Ni2, at the same energy (its largest move is Sr's 0.41 Å); Ni1 from its first guess, 0.23 eV higher (its largest move is O's 0.12 Å); Ni2 from a starting structure with bonded anions, 0.43 eV higher (its largest move is O's 0.63 Å and its shortest new contact is O–O at 1.41 Å); Ni1 from a pushed guess, 0.67 eV higher; Ni2 from a starting structure with bonded anions, 0.94 eV higher.", "The remaining notes are on the crystal's structure and ground state.", "Learned potentials relaxed some other structures of this formula and put them higher, and DFT didn't calculate them, so one may still be lower."]}, "run_times": {"this_property": ["The learned potential PET-OMat, relaxations of a supercell with a vacancy (77 atoms, 3 defect positions): 73 s on 16 vCPUs (Intel Xeon).", "r²SCAN+U relaxation in a fixed cell, 20 runs (12 k-points, spin-polarised): from 93 s (77 atoms, 7 steps) to 17 min (77 atoms, 9 steps) on 16 vCPUs, summing to 2.5 h.", "r²SCAN+U relaxation in a fixed cell (77 atoms, 12 k-points, spin-polarised, 7 steps): 11 s on one H100 GPU.", "r²SCAN+U single point, 2 runs (26 atoms, spin-polarised): 65 s (36 k-points) and 5.1 min (144 k-points) on 4 vCPUs (Intel Xeon).", "r²SCAN+U single point, 2 runs (77 atoms, 48 k-points, spin-polarised): 8 to 13 s each on one H100 GPU.", "r²SCAN+U relaxation in a fixed cell (77 atoms, 12 k-points, spin-polarised, 19 steps): 3.2 min on one H100 GPU.", "r²SCAN+U relaxation in a fixed cell (77 atoms, 12 k-points, spin-polarised, 12 steps): 59 min on 16 vCPUs (Intel Xeon).", "Together these used 56 vCPU-hours and 3.8 min of an H100.", "Its runs, timed or not, include those on the perfect crystal, but not any shared ones behind its element's energy."]}}